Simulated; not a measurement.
{"formula": "KWCl6", "space_group": "C2/c", "property": "magnetic ground state among collinear orders", "method": {"name": "r²SCAN+U+rVV10 (U = 3 eV on W)", "program": "dft", "known_error": "On oxides and halides with a U in our tests, it told rightly whether a magnet has a net moment or is an antiferromagnet in 158 of 184, missed measured ordered moments by 0.3 μB on average, and gave an order to 10 of 11 that really have none. Its competing phases and elements may have used any of our builds. Put on one zero, their energies agreed within 0.13 meV per atom in nine of ten, but about one magnetic run in fifty ended in another state."}, "notes": ["The moments are spins alone, and a site's is that within a sphere whose radius is about 0.4 of its atom's shortest bond. That holds only a third to three quarters of a 4d or 5d ion's spin.", "The values with spin–orbit coupling rest on a further run, with no atom moved and the spins started along c. All the others leave it out.", "The magnetic orders were compared without spin–orbit coupling, which is strong on W, and can change which is lowest.", "A U can give moments to a compound with one d electron that really has none, as it does the metal SrVO₃, and VO₂, whose ions really pair."], "caution": "Some of these results are doubtful; see the notes after them.", "structure": {"cell": {"a": 11.515, "b": 6.183, "c": 11.706, "beta": 101.28}, "sites": [["K", "4e", 0, 0.082, 0.25], ["W", "4c", 0.25, 0.25, 0], ["Cl", "8f", 0.0771, 0.4017, 0.8957], ["Cl", "8f", 0.1454, 0.0644, 0.5298], ["Cl", "8f", 0.2094, 0.399, 0.1726]], "relaxed_in": "r²SCAN+U+rVV10 (U = 3 eV on W)", "starting_structure": "a calculated one from the Materials Project"}, "values": {"magnetic_order": "antiferromagnetic", "kind_of_order_is_decided_in_this_method": true, "net_moment_μB_per_formula_unit": 0.0, "site_moments_μB": {"W": [0.64, -0.64]}, "with_spin_orbit": {"sizes_of_spin_moments_μB": {"W": 0.62}}, "without_it_on_the_same_k_points": {"sizes_of_spin_moments_μB": {"W": 0.64}}, "list_of_orders": [{"order": "the ground state's order (spins opposed in none of the W–W pairs at 6.18 Å, all at 6.54 Å, all at 6.62 Å and none at 7.36 Å)", "energy_meV_per_magnetic_atom": -0.6}, {"order": "spins opposed in all of the W–W pairs at 6.18 Å, half at 6.54 Å, half at 6.62 Å and half at 7.36 Å", "energy_meV_per_magnetic_atom": -0.6}, {"order": "spins opposed in none of the W–W pairs at 6.18 Å, all at 6.54 Å, half at 6.62 Å and half at 7.36 Å", "energy_meV_per_magnetic_atom": -0.4}, {"order": "spins opposed in all of the W–W pairs at 6.18 Å, half at 6.54 Å, half at 6.62 Å and none at 7.36 Å", "energy_meV_per_magnetic_atom": -0.3}, {"order": "parallel spins", "energy_meV_per_magnetic_atom": 0}]}, "ground_state": {"method": "r²SCAN+U+rVV10", "program": "dft", "energy_above_hull_meV_per_atom": 0}, "notes_on_the_results": {"notes": ["By their coarse meshes of k-points, the list's energies can be several meV off.", "The lowest orders that were compared lie within 1 meV per magnetic atom of each other, so in this method the crystal would order only below about 10 K, if at all, unless other pairs of spins couple more strongly.", "Spins are parallel out to 6.18 Å, and opposed in all of the W–W pairs at 6.54 Å and in all at 6.62 Å. The spins form alternating (1 0 −1) layers, 4.5 Å apart. With its spins parallel, the net moment is 1.00 μB per formula unit, which counts the spin outside the spheres too.", "This is the lowest state found from ten collinear starts. The list's distances and energies, per W, are from rougher runs with fewer k-points, on the structure relaxed from parallel spins. With the full k-points, and relaxed only where that promised a gain, this state lies 0.6 meV per W below parallel spins. Relaxing this order promised next to no gain, so its structure is the one to which the parallel start relaxed. The list leaves out further states, from −0.3 up.", "The electrons with a U may settle in several states, and this is the lowest that a search found in this cell.", "The gap in r²SCAN+U+rVV10 may be too narrow, but a U on Mo or W can also open a gap in a crystal that is really a metal."]}}